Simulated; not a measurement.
{"subject": "Segregation of Cu in place of Al to the coincidence interface of Al3Sc(111) with N-terminated wurtzite AlN(000-1)", "series": ["Guests in place of Al at the coincidence interface of Al3Sc(111) with N-terminated wurtzite AlN(000-1), in which the guest changes", "Cu in place of Al at the interfaces of Al3Sc (L12), in which the other material or the faces that meet changes"], "method": "Plane-wave PAW r²SCAN, at a cutoff of 510 eV, with no spin–orbit coupling, zero-point energy or entropy. The periodic cell has 212 sites and one guest for every 1.16 nm² of the interface, 11.6 Å from its images. Its size is fixed, and its second interface, whose atoms are held, is 16.5 Å away across the Al3Sc. The learned potential PET-MAD proposed forms at the interface from 85 starts. r²SCAN relaxed 11 of those forms, mostly the likeliest to be lowest. The perfect crystal, in a cell of 108 sites, was searched likewise. Throughout, the perfect crystal included, the guest replaces one Al atom. It may prefer another sort of site, which isn't compared here. A guest beside a vacancy wasn't tried, and a large one may lie lower there. Nor was it tried on the sites of the AlN or inside that, where it may lie lower. Relaxations ran to 0.015 eV/Å, looser than the program's default, on 4 k-points with a Gaussian smearing of 0.25 eV. Each energy is a single point on 20 k-points, at a smearing of 0.15 eV, with a search for lower electronic states, extrapolated to no smearing. In those the program solves a few k-points and interpolates to the rest, which isn't its default, and the search's trials take a coarser mesh. The other cells' meshes are about as dense. The other methods are such single points on r²SCAN's lowest structures, scaled to their own volume of Al3Sc: PBEsol (480 eV, lengths × 0.9961) and RPBE (480 eV, lengths × 1.0128). Neighbours are an element's atoms up to 1.25 times as far as its nearest. A segregation energy is a form's energy less that of the guest's lowest form in the perfect crystal, so a negative one means that the interface binds it. Whether the guest would dissolve or precipitate isn't tested.", "known_errors": "In our tests on 6 cases at interfaces, twice the area moved the lowest segregation energy by 0.04 eV on average (8% of the mean size, and at most 0.11 eV), and the change in the work of separation by 0.07 eV on average (8% of the mean size, and at most 0.18 eV). Harder searches on other potentials found a form over 0.05 eV lower, in the bulk or at the interface, in none of 20 random cases, and on the faces in 4 of 20. None of those tests had a compound wire or SiO2. ", "lab_check": "Too few measurements could be compared to pass or fail our segregation energies at interfaces. Against the only one, a loosely measured enthalpy at Al's interface with Al₂O₃, r²SCAN bound the guest too weakly, by 57% of the measured size.", "clean_interface": {"method": "r²SCAN", "surface_cells_of_wire_and_partner": [4, 13], "angle_between_their_shortest_lattice_vectors_deg": 13.9, "wire_strain_percent": 0, "partner_principal_strains_percent": [3.2, 3.2], "wire_thickness_A": 16.5, "partner_thickness_A": 10.2, "wire_atoms_in_a_full_layer": 16, "wire_atoms_added_at_the_interface": 12, "wires_outer_layers": [{"atoms": 13, "spacing_from_the_partners_first_layer_A": 1.99}], "pairs_across_the_interface": {"Al-Al": {"shortest_A": 2.93}, "Al-N": {"shortest_A": 1.93, "within_2.3_A": {"pairs_per_nm2": 7.8, "mean_A": 1.95}}, "Sc-Al": {"shortest_A": 3.04, "within_3.49_A": {"pairs_per_nm2": 10.4, "mean_A": 3.22}}, "Sc-N": {"shortest_A": 2.09, "within_2.89_A": {"pairs_per_nm2": 3.5, "mean_A": 2.11}}}, "work_of_separation_J_m2": 3.52, "parted_face": "The faces keep the interface's own arrangement or number of atoms, so they aren't both perfect.", "work_of_adhesion_against_a_perfect_face_J_m2": 3.15, "work_of_parting_one_layer_within_the_wire_J_m2": 1.97, "found_by": "learned potentials' searches over translations and the number of the wire's formula units, with the lowest forms relaxed in r²SCAN. The orientation and termination were chosen, and the interface was kept sharp.", "antisites": "Unlike atoms of the wire have changed places beside the clean interface, so some may lie on the other element's sites. Sites here are named by their atoms in the clean cell. So a guest or vacancy in such an atom's place is really on the other sublattice, and its binding includes that antisite's removal, while the other element in its place restores the crystal's order."}, "in_the_perfect_crystal": [{"form": "in place of Al", "r²SCAN": {"site_without_the_guest": {"neighbours": "4 Sc at a mean 2.89 Å and 8 Al at a mean 2.89 Å", "Voronoi_volume_A3": 17.1}, "guest_to_neighbours_A": {"Al": [2.82, 2.82, 2.82, 2.82, 2.82, 2.82, 2.82, 2.82], "Sc": [2.92, 2.92, 2.92, 2.92]}, "guest_Voronoi_volume_A3": 16.4, "largest_move_of_the_host_A": 0.07, "guest_Bader_charge_e": -0.93}}], "at_the_interface": [{"form": "in place of Al, 3.4 Å from the plane", "such_places_per_nm2": 0.86, "r²SCAN": {"site_without_the_guest": {"neighbours": "7 Al at a mean 2.89 Å and 3 Sc at a mean 2.87 Å", "Voronoi_volume_A3": 18.3}, "guest_off_that_site_A": 0.37, "guest_to_neighbours_A": {"Al": [2.52, 2.54, 2.55, 2.74, 2.75, 2.78], "Sc": [2.62, 2.68, 3.09]}, "guest_Voronoi_volume_A3": 15.8, "largest_move_of_the_host_A": 0.51, "guest_Bader_charge_e": -1.68, "segregation_energy_eV": -0.17}}, {"form": "in place of Al, 3.4 Å from the plane", "such_places_per_nm2": 0.86, "r²SCAN": {"site_without_the_guest": {"neighbours": "7 Al at a mean 2.88 Å and 3 Sc at a mean 2.87 Å", "Voronoi_volume_A3": 18.3}, "guest_off_that_site_A": 0.37, "guest_to_neighbours_A": {"Al": [2.52, 2.55, 2.56, 2.75, 2.77, 2.79], "Sc": [2.63, 2.68, 3.09]}, "guest_Voronoi_volume_A3": 15.9, "largest_move_of_the_host_A": 0.49, "guest_Bader_charge_e": -1.64, "segregation_energy_eV": -0.15}}, {"form": "in place of Al, 3.4 Å from the plane", "such_places_per_nm2": 0.86, "r²SCAN": {"site_without_the_guest": {"neighbours": "7 Al at a mean 2.88 Å and 3 Sc at a mean 2.87 Å", "Voronoi_volume_A3": 18.3}, "guest_off_that_site_A": 0.37, "guest_to_neighbours_A": {"Al": [2.52, 2.55, 2.55, 2.74, 2.77, 2.78], "Sc": [2.63, 2.68, 3.09]}, "guest_Voronoi_volume_A3": 15.9, "largest_move_of_the_host_A": 0.47, "guest_Bader_charge_e": -1.64, "segregation_energy_eV": -0.14}}, {"form": "in place of Al, 3.3 Å from the plane", "such_places_per_nm2": 0.86, "r²SCAN": {"site_without_the_guest": {"neighbours": "7 Al at a mean 2.83 Å and 4 Sc at a mean 3.08 Å", "Voronoi_volume_A3": 18.1}, "guest_to_neighbours_A": {"Al": [2.52, 2.57, 2.62, 2.68, 2.68, 2.8, 3.14], "Sc": [2.97, 3.04, 3.11, 3.39]}, "guest_Voronoi_volume_A3": 16.6, "largest_move_of_the_host_A": 0.26, "guest_Bader_charge_e": -1.23, "segregation_energy_eV": -0.04}}, {"form": "in place of Al, 3.3 Å from the plane", "such_places_per_nm2": 0.86, "r²SCAN": {"site_without_the_guest": {"neighbours": "7 Al at a mean 2.83 Å and 4 Sc at a mean 3.08 Å", "Voronoi_volume_A3": 18.1}, "guest_to_neighbours_A": {"Al": [2.53, 2.57, 2.61, 2.68, 2.69, 2.8, 3.13], "Sc": [2.97, 3.04, 3.09, 3.38]}, "guest_Voronoi_volume_A3": 16.6, "largest_move_of_the_host_A": 0.27, "guest_Bader_charge_e": -1.22, "segregation_energy_eV": -0.02}}, {"form": "in place of Al, 3.2 Å from the plane", "such_places_per_nm2": 0.86, "r²SCAN": {"site_without_the_guest": {"neighbours": "9 Al at a mean 2.92 Å and 3 Sc at a mean 2.92 Å", "Voronoi_volume_A3": 17.4}, "guest_off_that_site_A": 0.4, "guest_to_neighbours_A": {"Al": [2.49, 2.66, 2.67, 2.77, 2.87, 3.01, 3.09], "Sc": [2.81, 3.13, 3.34]}, "guest_Voronoi_volume_A3": 17.3, "largest_move_of_the_host_A": 0.66, "guest_Bader_charge_e": -1.05, "segregation_energy_eV": 0.02}}, {"form": "in place of Al, 3.3 Å from the plane (the tightest site)", "such_places_per_nm2": 0.86, "r²SCAN": {"site_without_the_guest": {"neighbours": "8 Al at a mean 2.92 Å and 4 Sc at a mean 2.89 Å", "Voronoi_volume_A3": 17.3}, "guest_to_neighbours_A": {"Al": [2.67, 2.75, 2.77, 2.79, 2.9, 2.95, 2.97, 3.1], "Sc": [2.88, 2.89, 2.91, 2.93]}, "guest_Voronoi_volume_A3": 16.7, "largest_move_of_the_host_A": 0.13, "guest_Bader_charge_e": -0.96, "segregation_energy_eV": 0.2}}, {"form": "in place of Al, 1.0 Å from the plane (the roomiest site)", "such_places_per_nm2": 0.86, "r²SCAN": {"site_without_the_guest": {"neighbours": "1 N at a mean 1.95 Å and 8 Al at a mean 3.03 Å", "Voronoi_volume_A3": 18.8}, "guest_off_that_site_A": 0.57, "guest_to_neighbours_A": {"N": [2.06], "Al": [2.47, 2.66, 2.75, 2.91, 3.05]}, "guest_Voronoi_volume_A3": 17.8, "largest_move_of_the_host_A": 0.17, "guest_Bader_charge_e": -0.67, "segregation_energy_eV": 0.22}}], "lowest_form": {"segregation_energy_eV": {"r²SCAN": -0.17, "PBEsol": -0.15, "RPBE": -0.08}, "agreement": "The methods agree on the sign. In r²SCAN, PBEsol and RPBE the interface binds the guest. They span 0.09 eV, or 53% of the largest."}, "cohesion": {"method": "The cell is parted between its two materials by 13 Å of vacuum, with a dipole correction, and relaxed. The change in the work of separation is the guest's energy on the faces less that in its lowest form at the interface (Rice and Wang's measure), so a positive one strengthens it and a negative one embrittles it. This is ideal brittle parting, with no plasticity, and it matters only as far as the guest gathers there. r²SCAN relaxed 11 of the potential's forms on the faces. The two materials stay joined at the cell's second interface.", "lab_check": "This sort missed its lab check, of the sign of a guest's effect on adhesion. With the guest in the lowest form that counted on either face, r²SCAN (in some cases r²SCAN+rVV10) had the right sign in 12 of 13 cases where it lowers a measured adhesion, and in 6 of 11 where it raises one (3 of 11 before we found values on oxides' faces unsound, and stopped counting them). With the guest kept on the wire's face those were 9 of 13 and 9 of 11. Most of the measurements are loose, and a bare face can be far more reactive than a real one.", "doubts": ["Some of these results are doubtful; see the notes after them."], "with_the_guest_on_the_face_of_the_wire": {"form": "in place of Al, 0.5 Å beneath the outermost plane of the face of Al3Sc, though open to the vacuum", "r²SCAN": {"site_without_the_guest": {"neighbours": "5 Al at a mean 2.82 Å and 2 Sc at a mean 2.90 Å"}, "guest_off_that_site_A": 0.4, "guest_to_neighbours_A": {"Al": [2.45, 2.53, 2.7, 2.73, 2.74], "Sc": [2.61, 2.84]}, "largest_move_of_the_host_A": 0.64, "guest_Bader_charge_e": -1.34, "change_in_work_function_eV": -0.04, "segregation_energy_eV": -0.14}, "change_in_work_of_separation_eV_per_guest": {"r²SCAN": 0.03, "PBEsol": 0.1, "RPBE": 0.0}, "at_this_coverage": {"r²SCAN": {"J_m2": 0.0, "percent_of_the_clean_work": 0.1}}, "agreement": "In PBEsol it raises the work of this parting, which may not be the easiest. In r²SCAN and RPBE the value is within 0.05 eV of zero. They span 0.10 eV, or 100% of the largest."}, "with_the_guest_on_the_face_of_the_other_material": "No form there counted, so there's no value, though that parting may be the easier one.", "notes_on_the_results": {"doubts": ["In r²SCAN, PBEsol and RPBE, on the faces, the cell without the guest is magnetic, and the guest can change its moments.", "The clean Al3Sc parts more easily within itself, so this isn't where the joint would break, and its own atoms may also gain by staying on the other face.", "So its faces are metastable, and the value of a guest that disturbs them is unsure by up to about 0.4 eV."]}}, "structure": {"about": "The lowest form at the interface, relaxed in r²SCAN, in Å, from the guest outwards. The interface is normal to z.", "cell": [[11.558, 0.0, 0.0], [-5.779, 10.01, 0.0], [0.436, -1.821, 26.687]], "atoms": "Cu 0.00 0.00 0.00; Al -2.48 -0.08 0.44; Al -1.37 -0.91 -1.94; Al 0.06 1.65 -1.94; Sc -0.30 0.59 2.53; Sc 1.52 -0.88 -2.02; Al 2.70 -0.04 0.49; Al 1.11 -2.48 0.45; Al -1.31 2.41 0.45; Sc 1.56 2.63 0.48; Al 1.92 -1.59 2.78; Al -2.82 1.65 -1.94; Sc -1.44 -2.62 2.35; Al 2.92 1.64 -1.90; Al -0.01 -3.35 -1.98; Al 2.83 1.28 2.81; Al 0.17 3.54 2.78; Sc -1.40 0.82 -4.34; Al 1.48 0.83 -4.33; Al 0.04 -1.69 -4.35; Al -3.82 -0.40 2.69; N -0.47 0.52 4.65; Al -2.83 -3.29 -1.97; Sc -4.30 -0.78 -1.94; Sc -1.42 4.16 -1.92; Al -4.17 -2.37 0.32; Al 4.35 -0.86 -1.90; Al 2.88 -3.37 -1.94; Al 1.47 4.20 -1.94; Al -2.68 3.05 2.78; Sc 4.21 -2.51 0.49; Al -0.15 -4.92 0.30; Sc -4.27 2.42 0.45; N 1.80 -1.80 4.71; Al 1.31 0.01 5.20; N -1.35 -2.57 4.53; Al -2.85 -1.68 -4.33; Al 0.03 3.32 -4.32; Al -1.80 -0.78 5.13; Al 2.95 -1.70 -4.34; Sc 1.16 -4.71 2.66; N 2.65 1.30 4.74; Al -2.92 -4.75 0.38; Al 4.75 -0.90 2.83; Al -0.92 2.29 5.23; Al 5.77 -0.02 0.50; Al -2.96 4.96 0.40; N -3.61 -0.27 4.63; N 0.41 3.58 4.72; Al 0.41 -3.06 5.18; N -2.69 2.81 4.71; Al -4.29 0.83 -4.32; Al -2.85 3.32 -4.32; Sc 4.37 0.82 -4.29; Al 2.92 3.32 -4.32; Al -1.41 -4.20 -4.34; Sc 1.49 -4.19 -4.35; Al -5.74 1.67 -1.92; Al -4.33 4.14 -1.97; Al 2.19 3.09 5.21; Al 4.12 -4.26 2.81; Al 0.05 -0.03 -6.70; Al -5.86 1.84 2.80; Al -4.01 1.53 5.21; Al 3.55 -2.33 5.28; N 0.88 -4.87 4.72; N 4.87 -1.04 4.76; Al 4.43 0.76 5.24; Al 5.82 -3.32 -1.94; Al -2.66 -3.86 5.17; N 1.30 0.01 7.11; Al -2.84 -0.02 -6.70; Al -1.40 2.48 -6.70; Sc 1.48 2.47 -6.71; Al 2.94 -0.03 -6.69; Sc -1.40 -2.53 -6.71; N -1.80 -0.78 7.06; Al 1.50 -2.53 -6.71; Al -4.92 -1.56 5.24; Al 4.38 -4.19 -4.32; Al 5.82 -1.69 -4.31; N 3.98 -4.11 4.77; N -0.92 2.30 7.14; Al 5.80 -4.91 0.43; Al -7.18 2.48 0.54; Al -3.13 4.61 5.24; Al -0.48 0.50 7.64; N 0.41 -3.06 7.10; N -5.79 2.05 4.72; Al -5.73 3.32 -4.33; Al 1.73 -1.78 7.65; N 2.20 3.10 7.12; Al -1.36 -2.56 7.65; Al 2.63 1.31 7.65; N -4.02 1.53 7.12; Sc -4.28 2.49 -6.71; N 3.54 -2.31 7.19; Al 0.05 4.97 -6.70; Sc 7.02 -3.66 2.68; Al 4.38 2.48 -6.68; Sc 4.40 -2.54 -6.71; Al -3.55 -0.26 7.65; N 4.42 0.76 7.17; Al 0.42 3.58 7.67; N -2.66 -3.86 7.09; Sc -7.23 4.13 -1.95; Al -2.69 2.82 7.67; Al -2.83 4.98 -6.70; N -4.91 -1.54 7.16; Al 2.93 4.98 -6.70; Al 5.84 -0.02 -6.68; Al -6.23 3.85 5.20; Al 5.75 -4.64 5.26; Al 0.86 -4.87 7.64; N 7.09 -3.36 4.75; Al 4.87 -1.02 7.71; Sc 1.51 -0.90 -9.05; Al -1.38 -0.88 -9.09; Al 0.06 1.62 -9.11; Al -7.85 4.27 2.68; N 2.63 -5.40 7.14; Sc 7.26 -4.19 -4.34; Al 3.97 -4.13 7.67; N -0.47 0.51 9.55; Al 2.93 1.62 -9.05; Al -2.84 1.66 -9.09; Al 0.05 -3.37 -9.09; Al -5.79 2.06 7.65; N 1.72 -1.78 9.55; N -1.37 -2.56 9.56; N 2.62 1.33 9.55; Sc -4.25 -0.84 -9.05; Sc -1.38 4.14 -9.05; Al 1.49 4.11 -9.09; Al -2.83 -3.36 -9.09; Al 4.42 -0.88 -9.05; Al -5.74 4.98 -6.70; Al 2.98 -3.37 -9.09; N -3.54 -0.26 9.55; Al 1.30 0.03 10.10; Al 7.28 -2.52 -6.70; N -8.02 4.33 4.63; N -6.25 3.85 7.11; N 0.41 3.60 9.57; N 5.75 -4.63 7.16; Al -1.77 -0.76 10.14; N -2.70 2.82 9.57; Al -0.92 2.31 10.10; Al 0.40 -3.07 10.11; N 0.86 -4.86 9.56; Al 2.17 3.11 10.14; Al -5.72 1.66 -9.05; Al 3.44 -2.37 10.05; Al -4.29 4.14 -9.11; N 4.87 -1.02 9.70; Al 7.10 -3.36 7.63; Al -4.02 1.53 10.11; Al 4.39 0.89 10.05; N 3.95 -4.14 9.57; Al -2.69 -3.85 10.11; Al -4.81 -1.57 10.05; N -2.25 -5.64 9.57; Al 5.85 -3.36 -9.11; N -5.78 2.08 9.55; Sc -1.43 0.79 -11.44; Al 1.51 0.74 -11.46; Al 0.08 -1.72 -11.53; Al 2.62 -5.42 10.13; Al -8.02 4.36 7.66; Al 3.01 -1.70 -11.43; Al 0.04 3.26 -11.50; Al -2.82 -1.70 -11.54; N 1.33 0.05 12.00; Sc 4.40 0.79 -11.35; N -1.77 -0.76 12.07; Al 2.95 3.24 -11.43; Al -4.30 0.82 -11.43; N -0.93 2.32 12.00; Sc 1.54 -4.17 -11.43; Sc -7.20 4.15 -9.05; Al -2.83 3.35 -11.50; N 7.10 -3.36 9.54; N 0.42 -3.06 12.01; Al -6.25 3.87 10.11; Al 5.73 -4.62 10.10; Al -0.43 0.57 12.62; N 2.16 3.13 12.08; N 3.49 -2.31 11.95; N -4.02 1.50 12.01; N 4.41 0.82 11.96; Al 1.74 -1.74 12.61; Al 4.86 -1.01 11.89; Sc 1.55 5.75 -11.44; N -2.71 -3.84 12.01; Al -1.32 5.78 -11.50; Al -1.36 -2.58 12.61; Al 2.65 1.32 12.63; Al 5.90 -1.69 -11.47; N -4.89 -1.55 11.96; Al 0.34 3.62 12.61; Al -3.57 -0.27 12.63; Al -2.69 2.77 12.61; Al -5.75 3.32 -11.46; N 2.61 -5.42 12.07; Al 0.83 -4.85 12.60; Al 3.94 -4.09 12.62; Al -2.24 -5.62 12.61; Al -5.78 2.05 12.61; N 5.70 -4.60 12.00; N -6.26 3.86 12.01; Al -7.16 5.78 -11.53; Al 7.05 -3.35 12.61"}, "run_times": ["relaxations with the learned potential PET-MAD, which propose the guest's sites, 3 runs (108 to 212 atoms): 85 to 768 s each on 16 vCPUs (AMD EPYC).", "r²SCAN relaxation, 20 runs (108 to 212 atoms): 73 to 983 s each on 8 vCPUs (AMD EPYC, AMD EPYC 9755, Intel Xeon).", "r²SCAN single point, with a search for lower electronic states, in the DFT code, 2 runs (108 atoms): 355 to 1,145 s each on 8 vCPUs (AMD EPYC, Intel Xeon).", "PBEsol stresses of the perfect crystal, for its lattice, in the DFT code (4 atoms): 5 s on 16 vCPUs (AMD EPYC).", "PBEsol single point, with a search for lower electronic states, in the DFT code, 2 runs (108 atoms): 137 to 152 s each on 8 vCPUs (AMD EPYC, Intel Xeon).", "RPBE stresses of the perfect crystal, for its lattice, in the DFT code (4 atoms): 5 s on 16 vCPUs (AMD EPYC).", "RPBE single point, with a search for lower electronic states, in the DFT code, 2 runs (108 atoms): 129 to 166 s each on 8 vCPUs (AMD EPYC).", "r²SCAN single point, with a search for lower electronic states, in the DFT code, 5 runs (212 atoms): 36 to 139 s each on one H100.", "r²SCAN single point, with a search for lower electronic states, in the DFT code, 8 runs (212 atoms): 749 to 2,009 s each on 16 vCPUs (AMD EPYC, Intel Xeon).", "PBEsol single point, with a search for lower electronic states, in the DFT code (212 atoms): 649 s on 16 vCPUs (AMD EPYC 9755).", "PBEsol single point, with a search for lower electronic states, in the DFT code, 4 runs (212 atoms): 25 to 86 s each on one H100.", "RPBE single point, with a search for lower electronic states, in the DFT code (212 atoms): 460 s on 16 vCPUs (AMD EPYC).", "RPBE single point, with a search for lower electronic states, in the DFT code, 4 runs (212 atoms): 24 to 97 s each on one H100.", "r²SCAN relaxation, 8 runs (212 atoms): 34 to 52 s each on one H100.", "r²SCAN relaxation, 10 runs (212 atoms): 827 to 2,805 s each on 16 vCPUs (AMD EPYC, Intel Xeon, Intel Xeon 6975P-C)."]}